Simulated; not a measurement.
{"formula": "FrRbSeO3", "space_group": "P-3m1", "property": "spin–orbit splittings at the band edges", "method": {"name": "r²SCAN with spin–orbit coupling", "program": "dft", "known_error": "In our tests on 11 semiconductors with no atom heavier than tellurium, r²SCAN's split-off energies were typically 5% under the measured ones (in Carrier and Wei, arXiv:cond-mat/0403409), while its gaps are usually too narrow, and its spin splittings have had only one test against measurement (Sakano et al., arXiv:1205.3005)."}, "notes": ["The bands, and so the gap, were made self-consistent with spin–orbit coupling, with no atom moved.", "The crystal has an inversion, which with time reversal keeps every level twofold, so no band's spins are split.", "The remaining notes are on the crystal's structure and ground state.", "Nearly all the compounds of Fr from which the hull is built are copies of like elements' compounds, so a missing competing phase is likelier than usual.", "The gap in r²SCAN is typically 20 to 30% too narrow, by our tests."], "structure": {"cell": {"a": 6.483, "c": 7.696}, "sites": [["Fr", "2d", "1/3", "2/3", 0.158], ["Rb", "1a", 0, 0, 0], ["Rb", "1b", 0, 0, 0.5], ["Se", "2d", "1/3", "2/3", 0.6719], ["O", "6i", 0.1959, 0.8041, 0.7643]], "relaxed_in": "r²SCAN", "starting_structure": "a guess, made by putting other elements into another crystal's structure, with its cell estimated from like compounds, by learned potentials and a fit to DFT's volumes"}, "values": {"r²SCAN_gap_without_the_coupling_eV": 4.6, "r²SCAN_gap_with_the_coupling_eV": 4.58, "valence_top_at": "L", "conduction_bottom_at": "K", "valence_spin_splitting_meV": 0, "valence_spin_splitting_coefficient_α_eV_Å": 0, "conduction_spin_splitting_meV": 0, "conduction_spin_splitting_coefficient_α_eV_Å": 0}, "ground_state": {"method": "r²SCAN", "program": "dft", "energy_above_hull_meV_per_atom": 0, "magnetic_order": "none"}, "notes_on_the_results": {"notes": ["Without the coupling, neither edge is a threefold level that lies clear of the other bands, so no split-off energy is given."]}, "run_times": {"this_property": ["r²SCAN+SOC single point with band energies (12 atoms, 36 k-points, with a search for the band edges over many further k-points): 1.8 min on 16 vCPUs (AMD EPYC)."]}}